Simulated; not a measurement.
{"formula": "HfPd7", "space_group": "I4/mmm", "property": "plasma frequency and Fermi velocity", "method": {"name": "r²SCAN", "program": "The DFT code and BoltzTraP2 26.3.1", "known_error": "In our tests on 28 metals, its plasma frequencies missed the measured ones by 13% in the median and were mostly too high, most of all in the magnets Fe and FeSn, at 1.7 and 2.6 times the measured."}, "notes": ["BoltzTraP2 interpolated the bands from 1066 irreducible k-points. The sums over the Fermi surface are at 300 K, without spin–orbit coupling. The plasma frequency is Drude's, unscreened. All electrons are taken to have one mean free path λ, which isn't calculated. Correlations that make electrons heavier are left out."], "values": {"plasma_frequency_eV": 4.36, "rms_fermi_velocity_1e5_m_per_s": 4.07, "resistivity_times_mean_free_path_1e-16_ohm_m2": 12.8, "lowest_plasma_frequency_eV": 3.44, "highest_plasma_frequency_eV": 4.75, "resistivity_times_mean_free_path_along_best_axis_1e-16_ohm_m2": 11.0, "resistivity_times_mean_free_path_along_worst_axis_1e-16_ohm_m2": 18.9}, "structure": {"cell": {"a": 3.95, "c": 15.791}, "sites": [["Hf", "2a", 0, 0, 0], ["Pd", "2b", 0, 0, 0.5], ["Pd", "4e", 0, 0, 0.2512], ["Pd", "8g", 0, 0.5, 0.1237]], "relaxed_in": "r²SCAN", "starting_structure": "a calculated one from the Alexandria database"}, "ground_state": {"method": "r²SCAN", "program": "dft", "energy_above_hull_meV_per_atom": 9, "magnetic_order": "none"}, "notes_on_the_results": {"notes": ["The plasma frequency is 4.75 eV in the ab plane and 3.44 along c, with a root mean square of 4.36. On their own k-mesh, these sums have 0.68 states per eV and atom at the Fermi level.", "The resistivity times λ is 11.0 × 10⁻¹⁶ Ω m² in the ab plane and 18.9 along c, with a harmonic mean of 12.8."]}, "run_times": {"this_property": ["r²SCAN single point with band energies, 2 runs (8 atoms, 400 k-points): 16 s (bands at 65 k-points) and 21 s (bands at 161 k-points) on 4 vCPUs (AMD EPYC).", "r²SCAN single point with band energies, 5 runs (8 atoms, 400 k-points): from 14 s (bands at 387 k-points) to 21 s (bands at 1,066 k-points) on 16 vCPUs (AMD EPYC), summing to 82 s.", "BoltzTraP2, band interpolation and Boltzmann transport, 4 runs (8 atoms, 10 bands): from 13 s (65 irreducible k-points) to 16 s (1,066 irreducible k-points) on 4 vCPUs (AMD EPYC), summing to 57 s.", "Together these used 28 vCPU-minutes."]}}